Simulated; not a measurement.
{"formula": "Ti6Zn2CN", "space_group": "Fm-3m", "property": "phonon-limited electrical resistivity", "method": {"name": "An attempt at harmonic phonons and their coupling to the electrons by linear response in r²SCAN, without spin–orbit coupling, and then at the Boltzmann equation, whose result our own script scales to the converged plasma energy", "program": "dft", "known_error": "In our tests it gave 0.35 to 1.6 times the measured resistivities of 37 compounds, and typically 0.85 times."}, "notes": ["The DFT code relaxed the crystal again in r²SCAN, where its volume is the same. Linear response gave its harmonic phonons and their coupling to the electrons, on a mesh that stands for a supercell 12 Å wide. The electrons' smearing of 0.4 eV, with which the phonons were calculated, can hide a weak charge-density wave. For the sums over the Fermi surface, the phonons and their coupling were interpolated onto a much denser mesh.", "Spin fluctuations are left out, and if they are strong here they would add to the resistivity."], "caution": "Some of these results are doubtful; see the notes after them.", "values": {"resistivity_300K_microohm_cm": null}, "structure": {"cell": {"a": 8.234}, "sites": [["Ti", "24e", 0.2506, 0, 0], ["Zn", "8c", 0.25, 0.25, 0.25], ["C", "4a", 0, 0, 0], ["N", "4b", 0.5, 0.5, 0.5]], "relaxed_in": "r²SCAN", "starting_structure": "a calculated one from the Alexandria database"}, "ground_state": {"method": "r²SCAN", "program": "dft", "energy_above_hull_meV_per_atom": 11, "magnetic_order": "ferromagnetic", "kind_of_order_is_decided_in_this_method": false}, "notes_on_the_results": {"notes": ["No value is given. The ground state has moments, which a run in PBEsol didn't keep, and this calculation is of the crystal without them.", "The run's numbers follow all the same. They may be far off.", "By the Boltzmann equation, phonons give a perfect crystal 37.4 μΩ cm at 300 K.", "Carriers, in r²SCAN: a plasma energy of 3.37 eV, 0.69 states per eV per atom at the Fermi level, and a root mean square speed of 0.30 × 10⁶ m/s. The density of states is averaged over much less than 0.1 eV, and a mean over that range differs from it.", "Scattering: λ = 0.36, and λ_tr = 0.40 with each collision counted by how much it turns the current. Half of λ_tr comes from phonons under 26.5 meV. The lifetime, by Drude's formula, is 11.5 fs.", "In μΩ cm, the resistivity is 1207 λ_tr over the square of the plasma energy in eV, times 0.90 for how fully 300 K excites the phonons, and times 0.98 for the rest: the current favours the states that scatter least, and the bands change within kT of the Fermi level. With only the temperature and the phonons' excitation changed, as in Ziman's formula, it rises by 0.397% per K at 300 K, and falls to 4.05 μΩ cm at 77 K, where that formula errs high. Half of the resistivity at 77 K comes from phonons under 17.3 meV.", "The mean free path, weighted by the current, is 3.81 nm. A square wire 8 nm wide along an edge of the cubic cell would have 54.4 μΩ cm, if its walls scatter every electron diffusely. Wires in other directions may differ: in our two tests on cubic metals, they gave up to 7% more in NiAl, and about twice as much in ReO₃.", "By Drude's formula, the resistivity is scaled from the plasma energy on the Fermi surface's mesh to the converged one. The mean free path isn't scaled, and its change with the mesh isn't given. With an eighth of the points on the mesh for the Fermi surface, the resistivity comes out within 1%, and the wire's differs by under 1%. The full mesh's density of states is within 3% of the converged one. The phonons' own mesh wasn't refined.", "The remaining notes are on the crystal's structure and ground state.", "The magnetic order is undecided, since the lowest states are too close to rank with confidence. DFT often gives a metal weak moments that the real one lacks, so this one's may not be real."]}, "run_times": {"this_property": ["r²SCAN single point, 2 runs (10 atoms): 7 s (4×4×4 k-mesh) and 14 s (9×9×9 k-mesh) on 4 vCPUs (Intel Xeon).", "r²SCAN relaxation (10 atoms, 7×7×7 k-mesh, 2 steps): 13 s on 4 vCPUs (Intel Xeon).", "r²SCAN DFPT electron–phonon coupling with its ground state, Boltzmann resistivity and Eliashberg equations (10 atoms, 6×6×6 k-mesh, 2×2×2 q-mesh, 18×18×18 fine k- and q-mesh): 17 min on 16 vCPUs (Intel Xeon).", "Together these used 4.5 vCPU-hours."]}}